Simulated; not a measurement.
{"formula": "YP5O14", "space_group": "Pnma", "property": "refractive index and optical absorption", "method": {"name": "r²SCAN by independent particles, moved to HSE06's gap, without excitons, local fields, phonons or spin–orbit coupling", "program": "dft", "known_error": "In our tests on 54 crystals with direct gaps over 1.2 eV, it missed the refractive index measured below the gap by 3% on average, while Abbe numbers were about a quarter too high, and absorption near the edge was often only half the measured."}, "notes": ["The onsets share the error of HSE06's gap. In our tests on 19 crystals other than halides to which it gave over 6 eV, HSE06 missed the measured gap, mostly an edge of absorption, by 0.65 eV on average, and was usually too narrow.", "The remaining notes are on the crystal's structure and ground state.", "The gap in r²SCAN is typically 20 to 30% too narrow, by our tests."], "structure": {"cell": {"a": 8.724, "b": 12.747, "c": 8.983}, "sites": [["Y", "4c", 0.0192, 0.25, 0.0573], ["P", "4c", 0.4285, 0.25, 0.0068], ["P", "8d", 0.009, 0.5824, 0.2978], ["P", "8d", 0.2431, 0.5679, 0.7731], ["O", "4c", 0.2721, 0.25, 0.9422], ["O", "4c", 0.4607, 0.25, 0.1676], ["O", "8d", 0.0069, 0.6358, 0.1537], ["O", "8d", 0.0257, 0.1533, 0.5643], ["O", "8d", 0.1124, 0.5063, 0.6803], ["O", "8d", 0.1568, 0.1171, 0.1602], ["O", "8d", 0.1652, 0.5301, 0.3441], ["O", "8d", 0.1738, 0.6276, 0.8965]], "relaxed_in": "r²SCAN", "starting_structure": "a measured one from the Crystallography Open Database"}, "values": {"refractive_index_at_long_wavelengths": 1.61, "electronic_permittivity": 2.59, "refractive_index_at_589_nm": 1.62, "refractive_index_at_589_nm_by_polarisation": {"along a": 1.61, "along b": 1.61, "along c": 1.63}, "birefringence_at_long_wavelengths": 0.022, "birefringence_at_589_nm": 0.023, "abbe_number": 80, "onset_of_direct_absorption_at_1_per_μm_eV": 8.27, "onset_above_band_gap_eV": 0.58, "onset_of_direct_absorption_at_10_per_μm_eV": 8.76, "direct_absorption_at_589_nm_per_μm": 0, "efficiency_of_an_ideal_solar_cell_0.5_μm_thick_by_direct_absorption_percent": 0.0}, "ground_state": {"method": "r²SCAN", "program": "dft", "energy_above_hull_meV_per_atom": 0, "magnetic_order": "none"}, "notes_on_the_results": {"notes": ["Every transition is moved up by 1.20 eV, which makes the least direct gap 7.69 eV, as in HSE06. That is also its band gap.", "The transition across r²SCAN's least direct gap, at Γ, is forbidden or nearly so: its Kane energy 2|p|²/m is under 0.01 eV. The first transition at that point whose mean Kane energy is 1 eV or more lies 0.94 eV higher.", "Direct absorption that is under 1 per μm, but can still matter in a thick piece, begins at the least direct gap of 7.69 eV.", "Some polarisation reaches 1 per μm at 8.13 eV, and at 8.38 eV all of them do, a spread of 0.24 eV. By axis, it is first reached at 8.13 eV along a, 8.28 eV along b and 8.38 eV along c.", "Up to 15 eV, the mean ε₂, smoothed by 0.1 eV, has a peak of 3.2 at 11.9 eV."]}, "run_times": {"this_property": ["HSE06 single point with band energies (80 atoms, 8 k-points, bands at 4 k-points): 44 s on 32 vCPUs (AMD EPYC).", "r²SCAN single point with independent-particle optics (80 atoms, 24 k-points, 12-point k-mesh for the optics, 496 bands, k·p interpolation between the k-points): 1.8 min on 16 vCPUs (AMD EPYC).", "r²SCAN single point with independent-particle optics (80 atoms, 24 k-points, 1 k-point for the optics, 174 empty bands): 57 s on 16 vCPUs (AMD EPYC).", "Together these used 67 vCPU-minutes."]}}